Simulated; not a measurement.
{"formula": "LiSCN", "space_group": "Pnma", "property": "surface energy and band edges", "of": {"face": "(1 0 0)", "termination": "S, with C at 0.92 Å beneath it as cut"}, "method": {"name": "r²SCAN on a slab, with HSE06 for the band edges that are marked so", "program": "dft", "known_error": "In our tests on ten faces, ionisation energies were on average 0.4 eV off in HSE06 and 0.8 in r²SCAN, and up to 1.1 and 1.7 too low (MgO), and seven faces' affinities 0.3 and 0.4 eV off on average, and up to 0.9 and 1.2; the surface energy is untested."}, "notes": ["Layers, chains or molecules can stay where the learned potential left them, with forces under the limit, so the outer atoms' moves are unsure.", "The cut breaks only long contacts, 10.3 Li–S (2.93 Å) per nm², for the two new faces together.", "The slab is bare and stoichiometric. A learned potential (PET-OMat) chose its cut and starting positions, from which r²SCAN relaxed it, with its middle held. A reconstruction may have been missed.", "The remaining notes are on the crystal's structure and ground state.", "The gap in r²SCAN is typically 20 to 30% too narrow, by our tests."], "caution": "Some of these results are doubtful; see the notes after them.", "values": {"surface_energy_J_per_m2": 0.14, "ionisation_energy_eV": 6.07, "electron_affinity_eV": 2.12, "ionisation_energy_hse06_eV": 6.49, "electron_affinity_hse06_eV": 1.81, "gap_at_face_eV": 3.95, "tensile_surface_stress_averaged_over_directions_N_per_m": 0.5, "outer_atoms_move_out_from_slab_middle_A": {"S": 0.07}}, "structure": {"cell": {"a": 12.436, "b": 3.668, "c": 5.292}, "sites": [["Li", "4c", 0.0929, 0.25, 0.0463], ["C", "4c", 0.3892, 0.25, 0.114], ["N", "4c", 0.4412, 0.25, 0.3008], ["S", "4c", 0.3154, 0.25, 0.862]], "relaxed_in": "r²SCAN", "starting_structure": "a calculated one from the Materials Project", "slab": {"atoms": 32, "thickness_A": 24.9, "surface_cell": {"a": 3.67, "b": 5.29, "gamma": 90.0}}}, "ground_state": {"method": "r²SCAN", "program": "dft", "energy_above_hull_meV_per_atom": 122, "magnetic_order": "none"}, "notes_on_the_results": {"notes": ["The face is weakly bound and r²SCAN lacks long-range dispersion forces, so its surface energy may be too low."]}, "run_times": {"this_property": ["The learned potential PET-OMat, first guess at the structure, which DFT may not use (16 atoms): 8 s on 4 vCPUs (AMD EPYC).", "The learned potential PET-OMat, screening and relaxations of candidate slabs, 3 runs (at most 128 atoms): from 37 s (1 face) to 11 min (13 faces) on 16 vCPUs, summing to 18 min.", "r²SCAN relaxation in a fixed cell, 7 runs (cell with vacuum): from 12 s (32 atoms, 20 k-points, 5 steps) to 45 s (96 atoms, 6 k-points, 5 steps) on 16 vCPUs, summing to 4.0 min.", "r²SCAN relaxation in a fixed cell (16 atoms, 20 k-points, cell with vacuum, 4 steps): 19 s on 4 vCPUs (AMD EPYC).", "r²SCAN single point, 8 runs (cell with vacuum): from 9 s (64 atoms, 2 k-points) to 34 s (96 atoms, 8 k-points) on 16 vCPUs, summing to 3.1 min.", "r²SCAN single point, 7 runs: from 7 s (16 atoms, 12 k-points, cell with vacuum) to 38 s (32 atoms, 24 k-points, cell with vacuum) on 4 vCPUs, summing to 2.2 min.", "r²SCAN single point (64 atoms, 8 k-points, cell with vacuum): 4 s on one H100 GPU.", "r²SCAN single point with band energies, 4 runs (cell with vacuum): from 21 s (32 atoms, 24 k-points, bands at 33 k-points) to 1.8 min (96 atoms, 8 k-points, bands at 17 k-points) on 16 vCPUs, summing to 4.3 min.", "r²SCAN single point with band energies, 2 runs (16 atoms, 30 k-points, bands at 1 k-point): 6 to 7 s each on 4 vCPUs (AMD EPYC).", "HSE06 single point with band energies (16 atoms, 30 k-points, bands at 6 k-points): 13 s on 16 vCPUs (AMD EPYC).", "HSE06 single point, 4 runs (cell with vacuum): from 14 s (16 atoms, 12 k-points) to 33 s (64 atoms, 2 k-points) on 16 vCPUs (AMD EPYC), summing to 1.8 min.", "Together these used 8.6 vCPU-hours and 4 s of an H100.", "These runs were for 4 cuts of its faces together."]}}